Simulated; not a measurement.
{"formula": "Ac3Bi2Te", "space_group": "Immm", "property": "Bader charges", "method": {"name": "r²SCAN+rVV10, with Bader's analysis of the density", "program": "our DFT code", "known_error": "In our tests on over 100 crystals, our DFT code's and VASP's mean charges of an element differed by 0.01 e in the median, and by about 0.3 e at most, in perchlorates, where our DFT code's match a calculation with all the electrons."}, "notes": ["A Bader charge is not an oxidation state: in a salt it's usually smaller, and in an alloy it also counts how the atoms share the space.", "Our own script averages the atoms' charges, and gives any maximum of the density on a bond between two like atoms of a non-metal or metalloid to those atoms.", "Electrons between the atoms, as in an electride, count as an atom's unless the density has a maximum there.", "The values leave out spin–orbit coupling."], "values": {"mean_charges_e": {"Ac": 1.7, "Bi": -1.8, "Te": -1.5}, "mean_basin_volumes_Å3": {"Ac": 29.2, "Bi": 50.5, "Te": 47.4}}, "structure": {"cell": {"a": 4.819, "b": 6.801, "c": 14.413}, "sites": [["Ac", "2a", 0, 0, 0], ["Ac", "4i", 0, 0, 0.3308], ["Bi", "4j", 0.5, 0, 0.1659], ["Te", "2d", 0.5, 0, 0.5]], "relaxed_in": "r²SCAN+rVV10", "starting_structure": "a calculated one from the Alexandria database"}, "ground_state": {"method": "r²SCAN+rVV10", "program": "our DFT code", "energy_above_hull_meV_per_atom": 0, "magnetic_order": "none"}, "run_times": {"this_property": ["Our DFT code, r²SCAN+rVV10 single point with Bader charges (6 atoms, 432 k-points): 57 s on 4 vCPUs (Intel Xeon)."]}}